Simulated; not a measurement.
{"formula": "Na2PtIr2S6", "space_group": "C2/m", "property": "relaxed structure and formation energy", "method": {"name": "r²SCAN", "program": "dft", "known_error": "On compounds other than oxides and halides in our tests, it missed measured formation enthalpies by 0.06 eV per atom and volumes by 1.6% on average. Its competing phases and elements may have used any of our builds. Put on one zero, their energies agreed within 0.13 meV per atom in nine of ten, but about one magnetic run in fifty ended in another state."}, "notes": ["A learned potential took the relaxation's first steps, and DFT finished it. No distortion of lower symmetry was looked for, except any that an order of spins or orbitals brings, so the crystal may be unstable against one.", "The values with spin–orbit coupling rest on a further run, with no atom moved. All the others leave it out.", "The hull is built from a list of measured and predicted phases of these elements, in the same method. Most of those were relaxed by a learned potential and then loosely by DFT, which in a few left the potential's cell as it was.", "In our tests the cohesive energies of 22 transition metals missed by 0.4 eV per atom on average, and a compound carries its elements' errors in proportion.", "A label such as S1 counts that element's sites, in the structure's order.", "The formation energy is relative to bcc Na, fcc Pt, fcc Ir and orthorhombic S₈.", "Our list of phases has no other structure of this formula, so none was compared.", "The gap in r²SCAN is typically 20 to 30% too narrow, by our tests."], "values": {"formation_energy_eV_per_atom": -0.759, "energy_above_hull_meV_per_atom": 0, "cohesive_energy_eV_per_atom": 4.38, "band_gap_eV": 1.13, "gap_is_direct": false, "least_direct_gap_eV": 1.22, "density_g_per_cm3": 6.32, "volume_Å3_per_atom": 19.53, "magnetic_order": "none", "formation_energy_with_spin_orbit_eV_per_atom": -0.761, "band_gap_with_spin_orbit_eV": 1.12, "least_direct_gap_with_spin_orbit_eV": 1.19, "dimensions_of_bonding": 3, "is_polar": false, "nearest_neighbours_Å": {"Ir–S": 2.38, "Pt–S": 2.4, "Na–S": 2.87}, "neighbours": {"Na": "6 S (2 at 2.87, 2 at 2.88 and 2 at 2.90 Å) [NaS₆ octahedron, angles 77 to 103°]", "Pt": "6 S at 2.40 Å [PtS₆ octahedron, angles 82 to 98°]", "Ir": "6 S (2 at 2.38, 2 at 2.39 and 2 at 2.40 Å) [IrS₆ octahedron, angles 82 to 97°]", "S1": "1 Pt at 2.40 Å, 2 Ir at 2.40 Å and 2 Na at 2.87 Å", "S2": "2 Ir at 2.38 and 2.39 Å, 1 Pt at 2.40 Å and 2 Na at 2.88 and 2.90 Å"}, "shortest_distances_of_other_pairs_Å": {"Na–Na": 3.56, "Ir–Ir": 3.59, "Pt–Ir": 3.59, "Na–Pt": 3.8, "Na–Ir": 3.81}, "lowest_mixture_of_other_formulas": [{"formula": "NaIr4S8", "space_group": "Cm", "share_of_atoms": 0.591, "formation_energy_eV_per_atom": -0.637, "structure_is_by_analogy": true}, {"formula": "Na2PtS2", "space_group": "Cmc2_1", "share_of_atoms": 0.341, "formation_energy_eV_per_atom": -1.032, "structure_is_from": "the Materials Project"}, {"formula": "PtS2", "space_group": "P-3m1", "share_of_atoms": 0.068, "formation_energy_eV_per_atom": -0.45, "structure_is_from": "the Materials Project"}], "energy_above_that_mixture_meV_per_atom": 0}, "structure": {"cell": {"a": 6.223, "b": 10.81, "c": 6.713, "beta": 107.91}, "sites": [["Na", "4g", 0, 0.1648, 0], ["Pt", "2c", 0, 0, 0.5], ["Ir", "4h", 0, 0.3325, 0.5], ["S", "4i", 0.2724, 0, 0.3123], ["S", "8j", 0.2288, 0.1678, 0.6859]], "relaxed_in": "r²SCAN", "before_relaxation": {"source": "a calculated one from the Alexandria database", "space_group": "C2/m", "cell": {"a": 6.285, "b": 10.924, "c": 6.752, "beta": 107.98}, "sites": [["Na", "4g", 0, 0.1642, 0], ["Pt", "2c", 0, 0, 0.5], ["Ir", "4h", 0, 0.3325, 0.5], ["S", "4i", 0.2738, 0, 0.3153], ["S", "8j", 0.228, 0.1682, 0.6831]]}}, "notes_on_the_results": {"notes": ["Through its 6 S, Na shares edges with 3 Na, 2 Pt and 4 Ir, and corners with 2 Pt and 4 Ir. Through its 6 S, Pt shares edges with 4 Na and 6 Ir, and corners with 4 Na. Through its 6 S, Ir shares edges with 4 Na, 3 Pt and 3 Ir, and corners with 4 Na.", "No moments survive from a start with parallel spins.", "The band gap is indirect, from a point near k = (0.19, 0.53, 0.36) to a point near k = (0.27, 0.75, 0.22). At their nearest, the two edges' k-points lie 0.19 Å⁻¹ apart. The least direct gap lies at a point near k = (0.25, 0.66, 0.27). Here k is in the reciprocal axes of the conventional cell."]}, "run_times": {"relaxation_and_ground_state": ["The learned potential PET-MAD, first guess at the structure, which DFT may not use (11 atoms): 11 s on 4 vCPUs (Intel Xeon).", "r²SCAN single point, 3 runs (11 atoms): from 8 s (30 k-points) to 24 s (192 k-points) on 4 vCPUs (Intel Xeon), summing to 50 s.", "r²SCAN relaxation (11 atoms, 45 k-points, 5 steps): 29 s on 4 vCPUs (Intel Xeon).", "r²SCAN single point with band energies (11 atoms, 45 k-points, bands at 100 k-points): 11 s on 16 vCPUs (Intel Xeon).", "r²SCAN single point with band energies, 2 runs (11 atoms, 45 k-points): 21 s (bands at 60 k-points) and 23 s (bands at 56 k-points) on 4 vCPUs (Intel Xeon).", "r²SCAN+SOC single point with band energies (11 atoms, 30 k-points, bands at 14 k-points): 9 s on 16 vCPUs (Intel Xeon).", "Together these used 14 vCPU-minutes."]}}